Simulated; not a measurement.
{"material": "amorphous As₁₈Ge₁₅Se₆₇", "family": "infrared chalcogenide glasses", "design": {"base": "Se", "second": "Ge", "second_percent": 15, "third": "As", "third_percent": 18, "fourth": null, "fourth_percent": 0}, "nominal_atomic_percent": {"As": 18.0, "Ge": 15.0, "Se": 67.0}, "method": "One cell of this glass, which learned potentials quenched from the melt and DFT then relaxed. One cell's values scatter about the glass's. The melts were cooled under a load, which was chosen to bring six trial glasses near their measured densities. So fast a quench leaves more disorder than a real glass has, and the composition may really crystallise or unmix. VASP then calculated the cells in r²SCAN+rVV10 at one k-point, without spin. A cell counts as relaxed if no force is over 0.15 eV/Å. A learned potential proposes how the ions follow a strain or a field, and directions in which it slides are pinned. That can leave one cell's modulus a fifth too high. The moduli are Voigt's averages, an upper bound. Neighbours are counted within 0.4 Å of the sum of their covalent radii but not across four-membered rings, and their means are over the atoms. The mean bond length averages each kind of bond's median. The formation energy is from the elements' crystals and molecules, whose runs had their own cutoff and k-meshes, with no correction. The electrons' responses are plain r²SCAN's. The spectrum is of independent electrons on a finer mesh, with the empty bands raised by HSE06's shift. Tauc's line is fitted where α is 100,000 to 400,000 per cm. The index is at 1550 nm, from that spectrum alone. The index leaves out the defects' absorption, below the Tauc gap or under 0.25 eV in r²SCAN. A nearly gapless cell's index can be a fifth from the others'.", "check_against_measurements": {"summary": "Against measurements on chalcogenide films and glasses, this method's mean error, and its root-mean-square error in a change, were: density 3% low and 4% (32 cases, and 1 with no value); Young's modulus 14% low and 20% (32 cases); index 7% high and 11% (18 cases); dielectric constant κ 4% high and 24% (8 cases, and 2 with no value); Tauc gap 22% low and 29% (27 cases). Over amorphous materials of all sorts, they were 1% high and 2% for 50 bond lengths, and 1% high and 13% for 53 coordination numbers. Between like materials the Tauc gap did no better than predicting no change. There were too few cases to judge dielectric constant κ. No formation energy or thermal conductivity was compared.", "properties": {"density": {"bar": "met", "least_change_taken_as_resolved": "10%"}, "Young's modulus": {"bar": "missed, with an error in a change of 20%, against a bar of 13% and 44% for predicting no change", "least_change_taken_as_resolved": "22%"}, "refractive index": {"bar": "missed, with an error in a change of 11%, against a bar of 3.5% and 22% for predicting no change", "least_change_taken_as_resolved": "13%"}, "mean bond length": {"bar": "missed, with an error in a change of 2.7% among films, against a bar of 2% and 22% for predicting no change", "least_change_taken_as_resolved": "4%"}, "mean coordination number": {"bar": "missed, with an error in a change of 13% (15% among films), against a bar of 10% and 69% for predicting no change", "least_change_taken_as_resolved": "17%"}}, "failed": {"Tauc gap, between like materials": "an error in a change of 29%, against a bar of 9% and 24% for predicting no change"}}, "atoms_in_the_cell": {"As": 18, "Ge": 15, "Se": 67}, "density_g_per_cm3": 4.314, "youngs_modulus_gpa": 15.895, "mean_coordination": 2.48, "mean_bond_length_angstrom": 2.399, "formation_energy_ev_per_atom": -0.109, "static_dielectric_constant": 9.496, "refractive_index": 2.622, "tauc_gap_ev": 1.69, "bulk_modulus_gpa": 12.499, "shear_modulus_gpa": 6.17, "electronic_dielectric_constant": 6.744, "hse06_gap_between_levels_at_gamma_ev": 1.132, "failures": [], "structure_from_the_learned_potential": {"cubic_cell_side_angstrom": 14.408, "positions_angstrom": {"As": [[1.729, 12.638, 11.754], [7.857, 1.864, 13.007], [5.661, 4.115, 11.744], [2.862, 2.54, 2.376], [12.916, 5.664, 0.584], [9.822, 6.454, 1.342], [0.433, 8.195, 4.514], [8.457, 13.478, 7.076], [7.607, 1.565, 9.363], [9.975, 7.846, 10.321], [13.338, 0.818, 11.502], [5.448, 10.98, 12.446], [2.994, 5.829, 1.434], [5.652, 6.555, 4.181], [13.763, 9.257, 7.664], [3.138, 13.378, 7.838], [7.693, 6.045, 5.436], [1.527, 0.205, 0.219]], "Ge": [[10.7, 11.311, 1.903], [6.342, 8.632, 9.985], [12.908, 10.873, 4.614], [1.069, 7.461, 13.462], [3.082, 9.201, 1.671], [12.312, 5.909, 8.749], [3.499, 7.557, 10.697], [12.902, 4.078, 6.334], [2.514, 0.74, 5.3], [8.019, 12.146, 4.268], [7.442, 12.168, 0.735], [13.671, 2.288, 3.919], [8.71, 4.019, 2.974], [10.596, 1.025, 9.977], [9.593, 9.725, 13.362]], "Se": [[13.319, 7.901, 9.599], [2.036, 1.134, 7.596], [7.969, 4.217, 12.412], [11.379, 2.185, 11.899], [12.585, 14.312, 9.414], [6.494, 0.413, 7.573], [3.976, 2.406, 4.487], [8.95, 7.611, 12.494], [8.993, 14.21, 4.813], [0.997, 10.397, 9.076], [13.285, 6.802, 12.898], [10.221, 11.21, 11.548], [3.856, 12.016, 10.865], [3.545, 13.037, 5.463], [14.217, 3.543, 0.447], [0.844, 10.591, 4.923], [3.615, 9.398, 4.01], [4.352, 3.217, 8.584], [3.553, 11.368, 0.675], [6.22, 13.106, 13.344], [12.545, 11.415, 11.791], [2.141, 5.636, 10.194], [12.367, 8.601, 4.395], [6.169, 4.458, 9.38], [5.609, 6.311, 6.558], [9.615, 13.082, 0.748], [9.674, 2.297, 8.232], [4.552, 7.561, 0.802], [0.271, 4.283, 4.74], [1.44, 12.065, 14.313], [7.096, 1.648, 0.912], [11.48, 5.961, 6.522], [5.65, 1.682, 12.064], [10.822, 4.884, 14.192], [4.534, 3.985, 1.369], [7.58, 3.658, 4.999], [4.289, 8.688, 8.781], [11.835, 12.07, 6.39], [9.408, 10.328, 3.626], [2.854, 4.949, 8.085], [11.893, 2.097, 5.488], [8.076, 7.633, 8.775], [10.608, 5.379, 3.373], [11.52, 10.47, 8.049], [12.958, 13.307, 13.106], [7.055, 10.812, 10.643], [12.702, 2.273, 1.726], [3.621, 0.483, 1.335], [10.582, 5.517, 10.295], [0.876, 12.622, 8.309], [7.601, 5.504, 1.486], [5.579, 7.391, 11.879], [0.82, 8.59, 1.155], [12.646, 12.342, 2.739], [6.217, 12.465, 2.733], [0.627, 0.323, 3.926], [0.878, 7.293, 6.625], [2.201, 5.38, 13.603], [7.211, 11.507, 6.379], [9.216, 1.972, 1.877], [11.433, 9.578, 0.464], [13.572, 3.9, 8.607], [5.918, 8.938, 3.928], [2.056, 8.993, 11.975], [8.733, 14.083, 10.487], [2.343, 0.468, 12.383], [7.564, 9.854, 0.223]]}}, "structure_relaxed_by_dft": {"cubic_cell_side_angstrom": 14.382, "positions_angstrom": {"As": [[1.705, 12.574, 11.722], [7.932, 2.042, 12.963], [5.598, 4.139, 11.525], [2.885, 2.705, 2.486], [12.895, 5.434, 0.572], [9.8, 6.384, 1.276], [0.39, 8.009, 4.488], [8.338, 13.465, 7.225], [7.636, 1.694, 9.409], [9.954, 7.784, 10.362], [13.432, 0.754, 11.308], [5.42, 10.987, 12.528], [3.05, 5.961, 1.554], [5.785, 6.637, 4.111], [13.67, 9.206, 7.662], [3.117, 13.306, 7.88], [7.71, 6.129, 5.546], [1.469, 0.331, 0.08]], "Ge": [[10.697, 11.348, 1.925], [6.296, 8.575, 10.016], [12.943, 10.794, 4.542], [1.044, 7.416, 13.538], [3.043, 9.286, 1.75], [12.271, 5.834, 8.711], [3.452, 7.476, 10.77], [12.923, 4.023, 6.267], [2.575, 0.686, 5.265], [7.952, 12.189, 4.319], [7.447, 12.184, 0.76], [13.695, 2.226, 3.831], [8.647, 3.986, 3.047], [10.642, 1.066, 9.859], [9.564, 9.726, 13.37]], "Se": [[13.23, 7.827, 9.602], [1.984, 1.061, 7.544], [7.825, 4.414, 12.376], [11.616, 2.287, 11.673], [12.559, 14.207, 9.284], [6.395, 0.457, 7.753], [4.117, 2.303, 4.488], [8.968, 7.569, 12.564], [8.858, 14.259, 4.981], [0.907, 10.346, 9.135], [13.262, 6.688, 12.924], [10.1, 11.223, 11.547], [3.836, 11.881, 10.872], [3.643, 12.989, 5.511], [14.144, 3.288, 0.342], [0.889, 10.415, 4.888], [3.713, 9.48, 4.061], [4.327, 3.223, 8.454], [3.455, 11.513, 0.887], [6.21, 13.125, 13.357], [12.435, 11.376, 11.708], [2.134, 5.519, 10.301], [12.283, 8.567, 4.298], [6.2, 4.463, 9.187], [5.543, 6.424, 6.484], [9.627, 13.111, 0.744], [9.693, 2.228, 8.061], [4.528, 7.701, 0.783], [0.279, 4.272, 4.613], [1.406, 12.039, 14.225], [7.003, 1.721, 0.845], [11.471, 5.894, 6.478], [5.803, 1.689, 11.859], [10.77, 4.696, 14.187], [4.623, 4.131, 1.56], [7.587, 3.726, 5.121], [4.216, 8.605, 8.84], [11.89, 12.021, 6.287], [9.377, 10.398, 3.651], [2.78, 4.958, 8.129], [11.984, 1.978, 5.472], [8.047, 7.59, 8.811], [10.547, 5.383, 3.361], [11.476, 10.407, 7.947], [12.925, 13.279, 12.978], [6.991, 10.759, 10.678], [12.631, 2.088, 1.688], [3.565, 0.921, 0.963], [10.507, 5.445, 10.232], [0.848, 12.539, 8.272], [7.581, 5.441, 1.474], [5.573, 7.307, 11.907], [0.802, 8.596, 1.239], [12.69, 12.337, 2.72], [6.196, 12.562, 2.73], [0.793, 0.327, 3.733], [0.83, 7.078, 6.558], [2.227, 5.362, 13.741], [7.136, 11.49, 6.416], [9.015, 1.849, 2.025], [11.398, 9.582, 0.492], [13.569, 3.847, 8.546], [6.006, 9.038, 3.813], [2.026, 8.935, 12.042], [8.765, 14.217, 10.616], [2.47, 0.408, 12.301], [7.541, 9.864, 0.277]]}}, "run_times": ["melt and quench on a learned NEP in LAMMPS, and an anneal on PET-MAD-S 1.6, 6 runs (100 atoms): 683 to 737 s each on 4 vCPUs (Intel Xeon).", "r²SCAN+rVV10 relaxation in VASP, 6 runs (100 atoms): 588 to 6,858 s each on 16 vCPUs (AMD EPYC, Intel Xeon).", "r²SCAN response to a field in VASP, 4 runs (100 atoms): 1,568 to 2,649 s each on 16 vCPUs (AMD EPYC, Intel Xeon).", "r²SCAN+rVV10 force constants in VASP, 4 runs (100 atoms): 384 to 619 s each on 16 vCPUs (AMD EPYC, Intel Xeon).", "r²SCAN+rVV10 elastic constants in VASP, 6 runs (100 atoms): 586 to 1,358 s each on 16 vCPUs (AMD EPYC, Intel Xeon).", "HSE06 levels in VASP, 4 runs (100 atoms): 154 to 309 s each on 16 vCPUs (AMD EPYC, Intel Xeon).", "r²SCAN optical spectrum in VASP, 4 runs (100 atoms): 671 to 814 s each on 16 vCPUs (AMD EPYC)."]}